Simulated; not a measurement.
{"formula": "SrTiO3", "space_group": "Pm-3m", "property": "point defect", "of": {"defect": "Li on Sr's site"}, "method": {"name": "r²SCAN supercell at one k-point, searched from several starting structures in PBEsol, corrected for its size, and set against HSE06's band edges, with the energies of the states that are stable or nearly so from a larger supercell of 130 atoms", "program": "VASP 6.6.1, with our DFT code for the band edges and the permittivity, and pydefect 0.10.1 for the correction", "known_error": "Twenty-four acceptors' levels were 0.26 eV from measured ones on average, and mostly too deep; formation energies were 0.5 eV off for Schottky and Frenkel pairs, nearly all in halides, and a like calculation of neutral oxygen vacancies was 0.8 eV off; those tests had no larger supercell, with which 21 acceptors' error fell from 0.22 to 0.16 eV."}, "notes": ["Charges from +1 to −1 were calculated, in a supercell of 60 atoms whose images lie 9.6 Å apart. There, at one mean-value k-point, away from Γ, VASP relaxed nine defect structures with PBEsol, and then, with r²SCAN, the best at each charge that the defect held. A relaxation stops, often at its first step in the second functional, once it is predicted to gain under 4 meV more in the first or 8 meV in the second, and that gain is counted. One that runs out of steps may have up to 50 meV left. The size correction (after Kumagai and Oba) uses a static permittivity taken as over 200. In our DFT code's perturbation theory with r²SCAN a polar vibration is imaginary, at 87i cm⁻¹, so the crystal has no static permittivity of its own, and that vibration is taken as real and very soft.", "The remaining notes are on the crystal's structure and ground state.", "The gap in r²SCAN is typically 20 to 30% too narrow, by our tests."], "caution": "Some of these results are doubtful; see the notes after them.", "values": {"host_band_gap_eV": 3.34, "stable_charges": [1, -1], "transition_levels": [{"charges": "+1/-1", "above_valence_band_eV": 0.52, "below_conduction_band_eV": 2.82}], "formation_energy_with_fermi_level_at_valence_band_top_eV": {"+1": 1.66, "-1": 2.7}, "formation_energy_with_fermi_level_in_mid_gap_eV": 1.03, "growth_for_these_energies": {"favours_the_defect": "most", "chemical_potentials_from_elements_at_0_K_eV": {"Li": -3.04, "Sr": -6.13}, "in_equilibrium_with": ["O₂ gas at 1000 K and 1 bar", "solid Li₂TiO₃ from the Materials Project", "solid Li₂SrTi₆O₁₄"]}}, "structure": {"cell": {"a": 3.907}, "sites": [["Sr", "1a", 0, 0, 0], ["Ti", "1b", 0.5, 0.5, 0.5], ["O", "3c", 0, 0.5, 0.5]], "relaxed_in": "r²SCAN", "starting_structure": "a measured one from the Crystallography Open Database"}, "ground_state": {"method": "r²SCAN", "program": "our DFT code", "energy_above_hull_meV_per_atom": 0, "magnetic_order": "none"}, "notes_on_the_results": {"notes": ["The perfect crystal gains by a distortion that a defect or a carrier set off in another calculation, so it is probably unstable at 0 K, and these numbers are for the undistorted form.", "Aligned by the mean electrostatic potential, HSE06's valence-band top lies 0.70 eV below r²SCAN's, and its conduction-band bottom 0.40 eV above r²SCAN's, whose gap is 2.24 eV with the supercell's settings. Unless it is said below, a deep level stays put while those edges move, so its depth changes by that edge's shift.", "With r²SCAN, VASP also relaxed the states that are stable or nearly so in a larger supercell, of 130 atoms whose images lie 12.4 Å apart, and corrected them likewise. That changed their energies by −0.25 eV at +1, −0.10 eV at 0 with the hole trapped and −0.04 eV at −1. The results include those changes, while the structures, the relaxation that follows a capture and any other state's energy are the first cell's. Counting from the valence-band top, the first cell alone gave (+1/−1) at 0.41 eV. A still larger cell might move (+1/−1) by up to as much again, either way.", "The level (+1/−1) takes more than one electron at once (negative U), and there the charge 0 lies 0.28 eV higher with its hole self-trapped (and its self-interaction taken out).", "At a charge of −1, it has 6 O at 2.11 to 2.82 Å, where Sr had 12 O at 2.76 Å, and lies 0.8 Å off the site. At a charge of +1, it has 9 O at 2.04 to 2.88 Å, where Sr had 12 O at 2.76 Å, and lies 0.3 Å off the site, and one O atom has moved 1.4 Å towards the defect's site.", "The following capture's numbers are only for information, and aren't settled, since one of its two states is never stable. At a charge of 0 the defect can capture an electron from the conduction-band bottom, which frees 3.10 eV. The atoms then move, by 1.9 amu^½ Å in mass-weighted distance, and give 0.86 eV to phonons, so the emission peaks at 2.24 eV. Of that relaxation, 0.36 eV is the correction for the cell's size, mostly for the ions' polarisation beyond it. The motion and its forces are only those within the cell. By the forces that set off that motion, the phonons' mean energy is 64 meV, and so the Huang–Rhys factor is 14. That makes the band 0.55 eV wide at half its height in the cold, and 0.60 eV at 300 K. The two states' parabolas cross 1.5 eV up, which is the classical barrier to capture without light. Any error in HSE06's gap passes into these energies. This capture is at the level (0/−1), 0.24 eV above the valence-band top and 3.10 eV below the conduction-band bottom. That isn't among the levels above, since the state at a charge of 0 misses being stable by 0.28 eV where it comes nearest. In that state the hole traps itself. 53% of its orbital is on one O, with 27% in all on three more O nearby. The first O's 2 bonds to Ti, of 1.89 to 2.01 Å, lengthen by between 0.04 and 0.13 Å, its bond to Li, of 2.34 Å, lengthens by 0.30 Å, and its 3 bonds to Sr, of 2.74 to 2.95 Å, change by between −0.05 and +0.02 Å.", "With the Fermi level at the valence-band top, the formation energy is 2.46 eV at a charge of 0. By these runs that charge is never stable.", "O₂ is taken as no richer than at 1000 K and 1 bar, and all else is at 0 K. With the Fermi level less than 0.64 eV below the conduction-band bottom its energy is below zero, so it would form until it had pushed the Fermi level back.", "Places off the site weren't searched at a charge of −1, and so small an ion may lie lower at one. This Li has no valence electron left to give once the defect's charge is −1, so at +1 the further holes are on the host's atoms, some of which may have formed a new bond. Only the nearest neighbours are listed, so longer bonds may be left out. In such a compound of Ti, HSE06's gap may be too wide as well as too narrow, and the levels' depths err with it. The edges' error also passes into the formation energies of charged states, and of those with a shallow or localised carrier."]}, "run_times": {"this_property": ["Our DFT code, r²SCAN single point (5 atoms, 128 k-points): 6 s on 4 vCPUs (Intel Xeon Platinum 8259CL).", "Our DFT code, HSE06 single point (5 atoms, 128 k-points): 5 s on 16 vCPUs (AMD EPYC).", "Our DFT code, r²SCAN single point with band energies (5 atoms, 500 k-points, bands at 4 k-points): 4 s on 4 vCPUs (AMD EPYC).", "Our DFT code, r²SCAN DFPT Γ-point phonons, permittivity and Born charges with their ground state (5 atoms, 256 k-points, 256-point k-mesh for the density and further k-points of its own for the field's response): 16 s on 4 vCPUs (Intel Xeon 6975P-C).", "pydefect, finite-size charge corrections, 20 runs: 2 to 3 s each on 4 vCPUs, summing to 46 s.", "Its runs, timed or not, include those on the perfect crystal, and any on an element, but not those behind its hull of competing phases."]}}